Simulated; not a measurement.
{"series": "Ions by the loss of OtBu from SiClₙ(OtBu), in the gas", "what_changes": "the number of Cl ligands, n", "about": "These values are gathered from the members' own records, and the series may have further members that aren't given here. A pair of members is compared in the methods that have both. The methods disagree on it if two put it in opposite orders, each by more than any stated margin, and it's otherwise too close to tell if one is within that margin. Signs are counted likewise. A percentage is null where the mean size is within the margin. Agreement between methods doesn't show that they're right.", "quantities": [{"quantity": "the threshold at 0 K of dissociative attachment, with the electron on what is lost, in eV", "methods_and_checks": ["A threshold is the least energy that an electron has to bring for the parts at rest, with no barrier or resonance calculated, and a negative one means that the step gives out energy. Single points in PySCF, in a triple-zeta basis with diffuse functions (quadruple zeta for CCSD(T)), on ωB97X-D3(BJ) structures, with a shared spin–orbit shift and, unless the value is vertical, zero-point energy. A member may never have been made. Each ion has the lowest form that any start reached. Other isomers weren't searched for, and may lie lower. Thresholds of attachment aren't checked against measurements."], "members": [{"member": "e⁻ + Si(OtBu) → Si + OtBu⁻", "ωB97M-V": 2.85, "PBE0-D3(BJ)": 2.81, "r²SCAN-D4": 2.75, "B2GP-PLYP-D3(BJ)": 2.81, "CCSD(T)": 2.74}, {"member": "e⁻ + SiCl2(OtBu) → SiCl2 + OtBu⁻", "ωB97M-V": 1.18, "PBE0-D3(BJ)": 1.46, "r²SCAN-D4": 1.51, "B2GP-PLYP-D3(BJ)": 1.41, "CCSD(T)": 1.28}, {"member": "e⁻ + SiCl3(OtBu) → SiCl3 + OtBu⁻", "ωB97M-V": 3.36, "PBE0-D3(BJ)": 3.15, "r²SCAN-D4": 3.04, "B2GP-PLYP-D3(BJ)": 3.3, "CCSD(T)": 3.33}], "agreement": {"margin": 0.05, "all methods": {"on_each_member's_sign": {"agree": 3, "disagree": 0}, "on_each_pair's_order": {"agree": 3, "disagree": 0}}, "PBE0-D3(BJ) against ωB97M-V": {"on_each_member's_sign": {"agree": 3, "disagree": 0}, "on_each_pair's_order": {"agree": 3, "disagree": 0}, "mean_difference": 0.01, "mean_absolute_difference_as_percent_of_the_mean_size": 7.2, "mean_absolute_difference_in_changes_between_members_as_percent_of_their_mean_size": 22.5}, "r²SCAN-D4 against ωB97M-V": {"on_each_member's_sign": {"agree": 3, "disagree": 0}, "on_each_pair's_order": {"agree": 3, "disagree": 0}, "mean_difference": -0.03, "mean_absolute_difference_as_percent_of_the_mean_size": 10.1, "mean_absolute_difference_in_changes_between_members_as_percent_of_their_mean_size": 29.8}, "B2GP-PLYP-D3(BJ) against ωB97M-V": {"on_each_member's_sign": {"agree": 3, "disagree": 0}, "on_each_pair's_order": {"agree": 3, "disagree": 0}, "mean_difference": 0.0433, "mean_absolute_difference_as_percent_of_the_mean_size": 4.5, "mean_absolute_difference_in_changes_between_members_as_percent_of_their_mean_size": 13.3}, "CCSD(T) against ωB97M-V": {"on_each_member's_sign": {"agree": 3, "disagree": 0}, "on_each_pair's_order": {"agree": 3, "disagree": 0}, "mean_difference": -0.0133, "mean_absolute_difference_as_percent_of_the_mean_size": 3.2, "mean_absolute_difference_in_changes_between_members_as_percent_of_their_mean_size": 9.6}}}, {"quantity": "the threshold at 0 K of dissociative ionisation, in eV", "methods_and_checks": ["A threshold is the least energy that an electron has to bring for the parts at rest, with no barrier or resonance calculated, and a negative one means that the step gives out energy. Single points in PySCF, in a triple-zeta basis with diffuse functions (quadruple zeta for CCSD(T)), on ωB97X-D3(BJ) structures, with a shared spin–orbit shift and, unless the value is vertical, zero-point energy. A member may never have been made. Each ion has the lowest form that any start reached. Other isomers weren't searched for, and may lie lower. The check that follows covers only the members that are marked as within it. On 16 measured thresholds of dissociative ionisation (of halomethanes, three hydrides and three carbonyls), ωB97M-V is off by a mean of 0.25 eV (2.1%), which passes the limit of 3% that was set beforehand, as do its trends."], "members": [{"member": "e⁻ + Si(OtBu) → Si⁺ + OtBu + 2 e⁻", "ωB97M-V": 12.52, "PBE0-D3(BJ)": 12.67, "r²SCAN-D4": 12.75, "B2GP-PLYP-D3(BJ)": 12.64, "CCSD(T)": 12.74}, {"member": "e⁻ + SiCl2(OtBu) → SiCl2⁺ + OtBu + 2 e⁻", "ωB97M-V": 12.58, "PBE0-D3(BJ)": 12.59, "r²SCAN-D4": 12.55, "B2GP-PLYP-D3(BJ)": 12.73, "CCSD(T)": 12.8}, {"member": "e⁻ + SiCl3(OtBu) → SiCl3⁺ + OtBu + 2 e⁻", "ωB97M-V": 12.89, "PBE0-D3(BJ)": 12.77, "r²SCAN-D4": 12.72, "B2GP-PLYP-D3(BJ)": 12.96, "CCSD(T)": 13.04}], "agreement": {"margin": 0.05, "all methods": {"on_each_member's_sign": {"agree": 3, "disagree": 0}, "on_each_pair's_order": {"agree": 1, "disagree": 1, "too_close_to_tell": 1}}, "PBE0-D3(BJ) against ωB97M-V": {"on_each_member's_sign": {"agree": 3, "disagree": 0}, "on_each_pair's_order": {"agree": 2, "disagree": 1}, "mean_difference": 0.0133, "mean_absolute_difference_as_percent_of_the_mean_size": 0.7, "mean_absolute_difference_in_changes_between_members_as_percent_of_their_mean_size": 73.0}, "r²SCAN-D4 against ωB97M-V": {"on_each_member's_sign": {"agree": 3, "disagree": 0}, "on_each_pair's_order": {"agree": 1, "disagree": 1, "too_close_to_tell": 1}, "mean_difference": 0.01, "mean_absolute_difference_as_percent_of_the_mean_size": 1.1, "mean_absolute_difference_in_changes_between_members_as_percent_of_their_mean_size": 108.1}, "B2GP-PLYP-D3(BJ) against ωB97M-V": {"on_each_member's_sign": {"agree": 3, "disagree": 0}, "on_each_pair's_order": {"agree": 3, "disagree": 0}, "mean_difference": 0.113, "mean_absolute_difference_as_percent_of_the_mean_size": 0.9, "mean_absolute_difference_in_changes_between_members_as_percent_of_their_mean_size": 21.6}, "CCSD(T) against ωB97M-V": {"on_each_member's_sign": {"agree": 3, "disagree": 0}, "on_each_pair's_order": {"agree": 3, "disagree": 0}, "mean_difference": 0.197, "mean_absolute_difference_as_percent_of_the_mean_size": 1.6, "mean_absolute_difference_in_changes_between_members_as_percent_of_their_mean_size": 18.9}}}, {"quantity": "the threshold at 0 K of dissociative attachment, with the electron on what remains, in eV", "methods_and_checks": ["A threshold is the least energy that an electron has to bring for the parts at rest, with no barrier or resonance calculated, and a negative one means that the step gives out energy. Single points in PySCF, in a triple-zeta basis with diffuse functions (quadruple zeta for CCSD(T)), on ωB97X-D3(BJ) structures, with a shared spin–orbit shift and, unless the value is vertical, zero-point energy. A member may never have been made. Each ion has the lowest form that any start reached. Other isomers weren't searched for, and may lie lower. Thresholds of attachment aren't checked against measurements."], "members": [{"member": "e⁻ + Si(OtBu) → Si⁻ + OtBu", "ωB97M-V": 3.34, "PBE0-D3(BJ)": 3.03, "r²SCAN-D4": 2.93, "B2GP-PLYP-D3(BJ)": 3.39, "CCSD(T)": 3.22}, {"member": "e⁻ + SiCl2(OtBu) → SiCl2⁻ + OtBu", "ωB97M-V": 1.88, "PBE0-D3(BJ)": 1.83, "r²SCAN-D4": 1.88, "B2GP-PLYP-D3(BJ)": 2.06, "CCSD(T)": 2.01}, {"member": "e⁻ + SiCl3(OtBu) → SiCl3⁻ + OtBu", "ωB97M-V": 2.11, "PBE0-D3(BJ)": 2.02, "r²SCAN-D4": 2.06, "B2GP-PLYP-D3(BJ)": 2.28, "CCSD(T)": 2.3}], "agreement": {"margin": 0.05, "all methods": {"on_each_member's_sign": {"agree": 3, "disagree": 0}, "on_each_pair's_order": {"agree": 3, "disagree": 0}}, "PBE0-D3(BJ) against ωB97M-V": {"on_each_member's_sign": {"agree": 3, "disagree": 0}, "on_each_pair's_order": {"agree": 3, "disagree": 0}, "mean_difference": -0.15, "mean_absolute_difference_as_percent_of_the_mean_size": 6.1, "mean_absolute_difference_in_changes_between_members_as_percent_of_their_mean_size": 17.8}, "r²SCAN-D4 against ωB97M-V": {"on_each_member's_sign": {"agree": 3, "disagree": 0}, "on_each_pair's_order": {"agree": 3, "disagree": 0}, "mean_difference": -0.153, "mean_absolute_difference_as_percent_of_the_mean_size": 6.3, "mean_absolute_difference_in_changes_between_members_as_percent_of_their_mean_size": 28.1}, "B2GP-PLYP-D3(BJ) against ωB97M-V": {"on_each_member's_sign": {"agree": 3, "disagree": 0}, "on_each_pair's_order": {"agree": 3, "disagree": 0}, "mean_difference": 0.133, "mean_absolute_difference_as_percent_of_the_mean_size": 5.5, "mean_absolute_difference_in_changes_between_members_as_percent_of_their_mean_size": 8.9}, "CCSD(T) against ωB97M-V": {"on_each_member's_sign": {"agree": 3, "disagree": 0}, "on_each_pair's_order": {"agree": 3, "disagree": 0}, "mean_difference": 0.0667, "mean_absolute_difference_as_percent_of_the_mean_size": 6.0, "mean_absolute_difference_in_changes_between_members_as_percent_of_their_mean_size": 21.2}}}]}